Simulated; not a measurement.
{"formula": "BaSrCoF6", "space_group": "P-31c", "property": "dielectric response", "method": {"name": "PBEsol+U (U = 3.32 eV on Co) perturbation theory, at 0 K, in its magnetic order", "program": "dft", "known_error": "In our tests of PBEsol on magnetic insulators, nearly all with a U, the electronic permittivity was typically 17% above the measured one (17 crystals, whose mean errors ran from 5 to 40%), and the static one typically 15% off, mostly too high, and at worst by about 43% (19, many measured at room temperature)."}, "notes": ["The indices and the reflectance, at normal incidence, hold well below the gap and above the vibrations, and the polarisability is by Clausius and Mossotti's relation. A single permittivity is a mean over directions, and the single index and the reflectance follow from the mean electronic permittivity. The principal indices are listed lowest first, and the birefringence is their spread.", "Tensors have x along a and y in the plane of a and b, and a Born tensor is that of the atom at its site's listed position, with a row for each direction of the field.", "The listed frequencies are harmonic, at Γ and transverse, with each degenerate set given once. Stability away from Γ wasn't calculated.", "The remaining notes are on the crystal's structure and ground state.", "In our tests on five chlorides and bromides, the gap in r²SCAN with a U was up to 1.5 eV too narrow. We have tested no fluoride, whose gap may be several eV too narrow.", "r²SCAN+U can choose the wrong magnetic order, or give one to a crystal that really has none."], "caution": "Some of these results are doubtful; see the notes after them.", "values": {"static_permittivity": null, "electronic_permittivity": 2.27, "ionic_permittivity": null, "refractive_index": 1.51, "principal_refractive_indices": [1.486, 1.515, 1.515], "birefringence": 0.03, "reflectance_below_the_gap": 0.041, "electronic_polarisability_Å3_per_formula_unit": 11.3, "static_permittivity_tensor": null, "electronic_permittivity_tensor": [[2.3, 0, 0], [0, 2.3, 0], [0, 0, 2.21]], "born_charges_e": [{"site": "Ba", "mean": 2.66, "tensor": [[2.58, -0.03, 0], [0.03, 2.58, 0], [0, 0, 2.81]]}, {"site": "Sr", "mean": 2.4, "tensor": [[2.62, 0, 0], [0, 2.62, 0], [0, 0, 1.97]]}, {"site": "Co", "mean": 2.1, "tensor": [[2.16, 0, 0], [0, 2.16, 0], [0, 0, 1.99]]}, {"site": "F", "mean": -1.19, "tensor": [[-1.17, -0.1, 0.14], [-0.07, -1.29, -0.45], [0.15, -0.45, -1.13]]}], "infrared_active_frequencies_cm-1": [2, 72, 87, 108, 113, 156, 184, 207, 242, 269, 274, 292, 310, 335], "permittivity_that_each_adds": null, "other_optical_frequencies_cm-1": [73, 74, 78, 100, 116, 168, 172, 191, 197, 209, 250, 274, 285, 299, 332, 338, 343, 412, 413, 414], "highest_polar_longitudinal_frequency_cm-1": 426}, "structure": {"cell": {"a": 5.928, "c": 10.647}, "sites": [["Ba", "2b", 0, 0, 0], ["Sr", "2c", "1/3", "2/3", 0.25], ["Co", "2d", "2/3", "1/3", 0.25], ["F", "12i", 0.0438, 0.3783, 0.6428]], "relaxed_in": "r²SCAN+U (U = 2.3 eV on Co)", "starting_structure": "a calculated one from the Alexandria database"}, "ground_state": {"method": "r²SCAN+U", "program": "dft", "energy_above_hull_meV_per_atom": 108, "magnetic_order": "ferromagnetic", "kind_of_order_is_decided_in_this_method": false}, "notes_on_the_results": {"notes": ["Perturbation theory here doesn't take r²SCAN+U with spin, so the crystal was relaxed again in PBEsol+U, with a U of 3.32 eV on Co. These results are for that crystal, and the structure that is given is the one from which it began. The new cell is 1.6% smaller, and its gap on the k-mesh is 3.46 eV.", "The static permittivity is too unsure to count as a result. A polar vibration, at 2 cm⁻¹, is too near zero to tell whether the crystal would distort, since for such a vibration a real frequency under 26 cm⁻¹ can't be told from an imaginary one. As calculated, the static permittivity would be 7.10 in the plane of a and b and 3200 along c, with a mean of 1071. The polar vibrations' mean frequency, weighted by what each adds and taken over inverse squares, is only roughly 2 cm⁻¹.", "The lowest optical vibration's kinetic energy is 66% F, 14% Ba and 11% Sr, and the highest one's 100% F.", "The structure's symmetry forbids piezoelectricity.", "The remaining notes are on the crystal's structure and ground state.", "The magnetic order is undecided, since the lowest states are too close to rank with confidence."]}, "run_times": {"this_property": ["PBEsol+U single point, 5 runs (18 atoms, spin-polarised): from 7 s (32 k-points, light settings) to 31 s (150 k-points) on 4 vCPUs (AMD EPYC), summing to 73 s.", "PBEsol+U search for the lowest filling of the orbitals, 2 runs (18 atoms, 12 k-points, spin-polarised, light settings): 5 to 41 s each on 4 vCPUs (AMD EPYC).", "PBEsol+U relaxation (18 atoms, 48 k-points, spin-polarised, 7 steps): 43 s on 16 vCPUs (Intel Xeon).", "PBEsol+U single point with band energies, 2 runs (18 atoms, 150 k-points, spin-polarised): 14 s (bands at 38 k-points) and 22 s (bands at 21 k-points) on 16 vCPUs.", "PBEsol+U DFPT Γ-point phonons, permittivity and Born charges with their ground state (18 atoms, 48 k-points, spin-polarised): 11 min on 16 vCPUs (Intel Xeon).", "Together these used 3.4 vCPU-hours."]}}